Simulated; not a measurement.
{"formula": "Bi4I", "space_group": "C2/m", "property": "Bader charges", "method": {"name": "r²SCAN+rVV10, with Bader's analysis of the density", "program": "our DFT code", "known_error": "In our tests on over 100 crystals, our DFT code's and VASP's mean charges of an element differed by 0.01 e in the median, and by about 0.3 e at most, in perchlorates, where our DFT code's match a calculation with all the electrons."}, "notes": ["Sites are numbered by element in the order of the structure's list, and are given only where an element's atoms differ by 0.05 e or more.", "A Bader charge is not an oxidation state: in a salt it's usually smaller, and in an alloy it also counts how the atoms share the space.", "Our own script averages the atoms' charges, and gives any maximum of the density on a bond between two like atoms of a non-metal or metalloid to those atoms.", "Electrons between the atoms, as in an electride, count as an atom's unless the density has a maximum there.", "The values leave out spin–orbit coupling."], "structure": {"cell": {"a": 26.132, "b": 4.4, "c": 13.337, "beta": 103.74}, "sites": [["Bi", "4i", 0.0145, 0, 0.1182], ["Bi", "4i", 0.08, 0, 0.3832], ["Bi", "4i", 0.1133, 0, 0.6178], ["Bi", "4i", 0.2108, 0, 0.1285], ["Bi", "4i", 0.3416, 0, 0.6303], ["Bi", "4i", 0.3697, 0, 0.8637], ["Bi", "4i", 0.4368, 0, 0.1324], ["Bi", "4i", 0.465, 0, 0.3686], ["I", "4i", 0.1804, 0, 0.8903], ["I", "4i", 0.2688, 0, 0.3629]], "relaxed_in": "r²SCAN+rVV10", "starting_structure": "a calculated one from the Materials Project"}, "values": {"mean_charges_e": {"Bi": 0.13, "I": -0.5}, "charges_of_unlike_sites_e": {"Bi1": -0.01, "Bi2": -0.07, "Bi3": 0.23, "Bi4": 0.55, "Bi5": 0.27, "Bi6": -0.09, "Bi7": 0.16, "Bi8": -0.03}, "mean_basin_volumes_Å3": {"Bi": 35.3, "I": 44.9}}, "ground_state": {"method": "r²SCAN+rVV10", "program": "our DFT code", "energy_above_hull_meV_per_atom": 16, "magnetic_order": "none"}, "run_times": {"this_property": ["Our DFT code, r²SCAN+rVV10 single point with Bader charges (20 atoms, 144 k-points): 43 s on 16 vCPUs (AMD EPYC)."]}}